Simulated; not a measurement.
{"formula": "Ba2Mn2S5", "space_group": "C2/m", "property": "refractive index and optical absorption", "method": {"name": "r²SCAN by independent particles, moved to HSE06's gap, without excitons, local fields, phonons or spin–orbit coupling", "program": "dft", "known_error": "We have no test on magnets, and in our tests on 54 other crystals with direct gaps over 1.2 eV, it missed the refractive index measured below the gap by 3% on average."}, "notes": ["In a magnet one shift for all transitions is crude, and those within an ion's own shell, which colour many such crystals, are missing.", "HSE06 can hold up moments and open a false gap in a compound that is really a metal, as many with one d electron or a mixed valence are.", "The onsets share the error of HSE06's gap. In our tests on 44 magnetic insulators of 3d metals, HSE06 missed the measured gap, mostly an edge of absorption, by 0.7 eV on average, and was usually too wide.", "The remaining notes are on the crystal's structure and ground state.", "r²SCAN can choose the wrong magnetic order, or give one to a crystal that really has none."], "caution": "Some of these results are doubtful; see the notes after them.", "values": {"refractive_index_at_long_wavelengths": 3.1, "electronic_permittivity": 9.59, "refractive_index_at_589_nm": 2.65, "refractive_index_at_589_nm_by_polarisation": {"along b": 2.52, "at 14° from c": 2.66, "at 10° from a": 2.78}, "birefringence_at_long_wavelengths": 1.046, "birefringence_at_589_nm": 0.261, "abbe_number": null, "onset_of_direct_absorption_at_1_per_μm_eV": 0.83, "onset_above_band_gap_eV": 0.01, "onset_of_direct_absorption_at_10_per_μm_eV": 1.12, "direct_absorption_at_589_nm_per_μm": 9.9, "efficiency_of_an_ideal_solar_cell_0.5_μm_thick_by_direct_absorption_percent": 26.2}, "structure": {"cell": {"a": 13.13, "b": 4.15, "c": 8.069, "beta": 93.79}, "sites": [["Ba", "4i", 0.42, 0, 0.6992], ["Mn", "4i", 0.1629, 0, 0.884], ["S", "2a", 0, 0, 0], ["S", "4i", 0.102, 0, 0.6133], ["S", "4i", 0.2495, 0, 0.1524]], "relaxed_in": "r²SCAN", "starting_structure": "a calculated one from the Alexandria database"}, "ground_state": {"method": "r²SCAN", "program": "dft", "energy_above_hull_meV_per_atom": 85, "magnetic_order": "antiferromagnetic"}, "notes_on_the_results": {"notes": ["Every transition is moved up by 0.25 eV, which makes the least direct gap 0.82 eV, as in HSE06. That is also its band gap.", "The transition across r²SCAN's least direct gap is weak: its Kane energy 2|p|²/m is 0.50 eV, as a mean over polarisations. The first transition at that point whose mean Kane energy is 1 eV or more lies 2.02 eV higher.", "Some polarisation reaches 1 per μm at 0.82 eV, and at 0.97 eV all of them do, a spread of 0.15 eV. The first polarisation lies at 45° from a and the last along b, 90° apart.", "Up to 8 eV, the mean ε₂, smoothed by 0.1 eV, has peaks of 7.0 at 1.2 eV, 6.0 at 1.6 eV, 6.3 at 2.8 eV and 5.9 at 6.9 eV.", "Light of 589 nm lies above the direct gap, so the index there is the real part of a complex one, which we haven't tested and which can change fast with the wavelength. The mean index rises by 0.5668 from 656 to 486 nm, for an Abbe number of 2.9, which doesn't count, since the crystal absorbs at or near those wavelengths.", "Sunlight (AM1.5G) offers 53.1 mA/cm² above the band gap of 0.82 eV, of which a film 500 nm thick on a mirror, with no reflection at its front, absorbs 52.9. With only the radiative loss of a perfect absorber with that gap, a film's efficiency would be 26.2%.", "The remaining notes are on the crystal's structure and ground state.", "Without a U, the gap in r²SCAN of a compound with moments on an open d shell can be several times too narrow."]}, "run_times": {"this_property": ["HSE06 single point with band energies, 2 runs (18 atoms, 15 k-points, bands at 8 k-points, spin-polarised): 33 to 66 s each on 16 vCPUs (AMD EPYC).", "PBEsol+U single point, 2 runs (18 atoms, 12 k-points, spin-polarised): 7 s each on 4 vCPUs (AMD EPYC).", "PBEsol+U search for the lowest filling of the orbitals (18 atoms, 12 k-points, spin-polarised, light settings): 6 s on 4 vCPUs (AMD EPYC).", "r²SCAN single point with independent-particle optics (18 atoms, 96 k-points, 201 bands, k·p interpolation between the k-points, spin-polarised): 1.7 min on 16 vCPUs (AMD EPYC).", "r²SCAN single point with independent-particle optics (18 atoms, 96 k-points, 1 k-point for the optics, 67 empty bands, spin-polarised): 34 s on 16 vCPUs (AMD EPYC).", "Together these used 64 vCPU-minutes."]}}